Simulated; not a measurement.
{"formula": "DyNiSb2", "space_group": "P4/nmm", "property": "electric field gradients and quadrupole couplings", "method": {"name": "r²SCAN", "program": "our DFT code", "known_error": "In our tests on 74 crystals, 83 quadrupole couplings of various elements lay typically 10% from the measured ones, and within 25% four times in five, though small ones can be far off."}, "notes": ["The gradients are for atoms at rest. Vzz is the tensor's principal value of largest size. A coupling is the size of eQVzz/h, for the isotope's tabulated quadrupole moment Q (Stone, IAEA, INDC(NDS)-0833, 2021). A site's number counts its element's sites in the structure's order.", "Spin–orbit coupling is left out, which can move the gradients at and beside Sb. In our tests it moved some heavy elements' by next to nothing, and Bi's in Bi₂Se₃ by over half.", "The gradient at Ni is less sure than the known error says. In our repeats of gradients over 0.3 × 10²¹ V/m² that passed our other checks, our DFT code's and VASP's sizes differed by over a quarter at 17 of 48 sites of Ni and 12 of 44 of Ir, against 4% of all others.", "In our tests on five metals of lanthanides with 4f in the core, each relaxed in both codes, our DFT code's and VASP's gradients at atoms other than the lanthanide and Pt differed by up to a quarter, and small ones and their asymmetries by more.", "Any hyperfine field from the 4f moments of Dy is left out.", "The remaining notes are on the crystal's structure and ground state.", "Dy is calculated as trivalent, with its 4f electrons held in the core, so their moment and levels are left out. Its PAW file is pslibrary's, regenerated with an added f projector that was set by agreement with VASP.", "The ground state's values with spin–orbit coupling are our DFT code's without it, plus the changes that VASP finds in r²SCAN, since our DFT code can't add it with our PAW files that hold 4f electrons in the core."], "caution": "Some of these results are doubtful; see the notes after them.", "values": {"sites": {"Dy": {"Vzz_1e21_V_per_m2": null}, "Ni": {"Vzz_1e21_V_per_m2": 1.13, "asymmetry": 0.0, "isotope": "61Ni", "quadrupole_coupling_size_MHz": 4.44, "highest_NQR_line_MHz": 2.22}, "Sb1": {"Vzz_1e21_V_per_m2": -33.3, "asymmetry": 0.0, "Vzz_axis": "along c", "isotope": "121Sb", "quadrupole_coupling_size_MHz": 437, "highest_NQR_line_MHz": 131}, "Sb2": {"Vzz_1e21_V_per_m2": 5.02, "asymmetry": 0.0, "Vzz_axis": "along c", "isotope": "121Sb", "quadrupole_coupling_size_MHz": 65.9, "highest_NQR_line_MHz": 19.8}}}, "structure": {"origin_choice": 2, "cell": {"a": 4.331, "c": 9.403}, "sites": [["Dy", "2c", 0.25, 0.25, 0.2384], ["Ni", "2a", 0.75, 0.25, 0], ["Sb", "2b", 0.75, 0.25, 0.5], ["Sb", "2c", 0.25, 0.25, 0.8616]], "relaxed_in": "r²SCAN", "starting_structure": "a calculated one from the Materials Project"}, "ground_state": {"method": "r²SCAN", "program": "our DFT code", "energy_above_hull_meV_per_atom": 62, "magnetic_order_without_4f_moments": "none"}, "notes_on_the_results": {"notes": ["In 10²¹ V/m², Vzz comes out as −4.12 (asymmetry 0.00) at Dy. That isn't given as a value, since the 4f electrons are frozen as a round shell, which leaves out their own gradient.", "By Löwdin's projections, Sb1's p orbital along the axis of Vzz holds 1.38 electrons, and the two across it 1.01 each on average; Sb2's p orbital along the axis of Vzz holds 1.23 electrons, and the two across it 1.26 each on average. These counts move charge from anions to cations, so they compare only between sites with like neighbours, and to about 0.03 electron. In our tests such counts followed large changes of a gradient, but not always those of about 10%.", "At Ni, a coarser mesh of k-points may change the gradient by up to a quarter, or by 0.04 × 10²¹ V/m² where it is small."]}, "run_times": {"this_property": ["Our DFT code, r²SCAN single point with electric field gradients (8 atoms, 2,250 k-points): 21 s on 16 vCPUs (AMD EPYC).", "Our DFT code, r²SCAN single point with electric field gradients (8 atoms, 1,152 k-points): 36 s on 4 vCPUs (AMD EPYC).", "Our DFT code, r²SCAN single point (8 atoms, 486 k-points): 24 s on 4 vCPUs (AMD EPYC).", "Together these used 9.6 vCPU-minutes."]}}